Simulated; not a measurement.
{"formula": "YAgAl4Ge2", "space_group": "R-3m", "property": "relaxed structure and formation energy", "method": {"name": "r²SCAN", "program": "dft", "known_error": "On alloys and other crystals with few anions or none in our tests, it missed measured formation enthalpies by 0.05 eV per atom and volumes by 1.5% on average. Its competing phases and elements may have used any of our builds. Put on one zero, their energies agreed within 0.13 meV per atom in nine of ten, but about one magnetic run in fifty ended in another state."}, "notes": ["A learned potential took the relaxation's first steps, and DFT finished it. No distortion of lower symmetry was looked for, except any that an order of spins or orbitals brings, so the crystal may be unstable against one.", "The hull is built from a list of measured and predicted phases of these elements, in the same method. Most of those were relaxed by a learned potential and then loosely by DFT, which in a few left the potential's cell as it was.", "In our tests the cohesive energies of 22 transition metals missed by 0.4 eV per atom on average, and a compound carries its elements' errors in proportion.", "The states at the Fermi level are averaged over about 0.1 eV.", "A label such as Al1 counts that element's sites, in the structure's order.", "The formation energy is relative to hcp Y (ferromagnetic in r²SCAN, unlike the real metal; the moments lower that metal by about 40 meV per Y atom), fcc Ag, fcc Al and diamond Ge.", "Our list of phases has no other structure of this formula, so none was compared."], "structure": {"cell": {"a": 4.21, "c": 31.04}, "sites": [["Y", "3a", 0, 0, 0], ["Ag", "3b", 0, 0, 0.5], ["Al", "6c", 0, 0, 0.1928], ["Al", "6c", 0, 0, 0.4166], ["Ge", "6c", 0, 0, 0.2776]], "relaxed_in": "r²SCAN", "before_relaxation": {"source": "a guess, made by putting other elements into another crystal's structure, and relaxing or resizing it with learned potentials", "space_group": "R-3m", "cell": {"a": 4.223, "c": 30.961}, "sites": [["Y", "3a", 0, 0, 0], ["Ag", "3b", 0, 0, 0.5], ["Al", "6c", 0, 0, 0.1926], ["Al", "6c", 0, 0, 0.4163], ["Ge", "6c", 0, 0, 0.2775]]}}, "values": {"formation_energy_eV_per_atom": -0.318, "energy_above_hull_meV_per_atom": 0, "cohesive_energy_eV_per_atom": 3.96, "band_gap_eV": 0.0, "states_at_fermi_level_per_eV_per_atom": 0.18, "unenhanced_sommerfeld_coefficient_mJ_per_K2_per_mol_of_atoms": 0.42, "density_g_per_cm3": 4.71, "volume_Å3_per_atom": 19.85, "magnetic_order": "none", "dimensions_of_bonding": 3, "is_polar": false, "nearest_neighbours_Å": {"Ag–Al": 2.56, "Al–Ge": 2.58, "Y–Ge": 2.98}, "neighbours": {"Y": "6 Ge at 2.98 Å [octahedron]", "Ag": "8 Al (6 at 2.56 and 2 at 2.59 Å) [cube]", "Al1": "3 Ag at 2.56 Å, 1 Ge at 2.63 Å and 6 Al (3 at 2.92 and 3 at 3.01 Å)", "Al2": "3 Ge at 2.58 Å, 1 Ag at 2.59 Å and 3 Al at 3.01 Å", "Ge": "4 Al (3 at 2.58 and 1 at 2.63 Å) and 3 Y at 2.98 Å"}, "shortest_distances_of_other_pairs_Å": {"Y–Al": 3.55}, "lowest_mixture_of_other_formulas": [{"formula": "YAl2Ge2", "space_group": "P-3m1", "share_of_atoms": 0.625, "formation_energy_eV_per_atom": -0.485, "structure_is_from": "the Materials Project"}, {"formula": "AgAl", "space_group": "Pmmn", "share_of_atoms": 0.25, "formation_energy_eV_per_atom": -0.043, "structure_is_from": "Alexandria"}, {"formula": "Al", "share_of_atoms": 0.125}], "energy_above_that_mixture_meV_per_atom": -4}, "notes_on_the_results": {"notes": ["The relaxed crystal is itself among the listed phases, one built by analogy with a form of ErAuAl₄Ge₂.", "No lower state came from starting with parallel or opposed spins.", "Its electrons could fill whole bands, but these overlap the next by at least 1.41 eV."]}, "run_times": {"relaxation_and_ground_state": ["The learned potential PET-MAD, first guess at the structure, which DFT may not use (8 atoms): 13 s on 4 vCPUs (Intel Xeon).", "r²SCAN single point, 6 runs (8 atoms): from 6 s (338 k-points, light settings) to 13 s (338 k-points, spin-polarised, light settings) on 4 vCPUs (AMD EPYC), summing to 53 s.", "r²SCAN single point, 3 runs (16 atoms, spin-polarised, light settings): from 8 s (169 k-points) to 18 s (196 k-points) on 16 vCPUs (AMD EPYC), summing to 42 s.", "r²SCAN relaxation (8 atoms, 338 k-points, 5 steps): 12 s on 16 vCPUs (AMD EPYC).", "r²SCAN single point with band energies (8 atoms, 392 k-points, bands at 180 k-points): 9 s on 16 vCPUs (AMD EPYC).", "Together these used 21 vCPU-minutes."]}}